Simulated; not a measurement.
{"formula": "Cu(OH)Cl", "space_group": "P2_1/c", "property": "magnetic ground state among collinear orders", "method": {"name": "r²SCAN+rVV10", "program": "dft", "known_error": "On insulators without a U in our tests, it told rightly whether a magnet has a net moment or is an antiferromagnet in 124 of 135, missed measured ordered moments by 0.4 μB on average, and gave an order to 9 of 22 that really have none. Its competing phases and elements may have used one too. Put on one zero, their energies agreed within 0.13 meV per atom in nine of ten, but about one magnetic run in fifty ended in another state."}, "notes": ["The moments are spins alone, and a site's is that within a sphere whose radius is about 0.4 of its atom's shortest bond.", "Without a U, the gap in r²SCAN+rVV10 of a compound with moments on an open d shell can be several times too narrow."], "caution": "Some of these results are doubtful; see the notes after them.", "structure": {"cell": {"a": 6.196, "b": 6.619, "c": 5.525, "beta": 117.81}, "sites": [["Cu", "4e", 0.0294, 0.117, 0.2796], ["O", "4e", 0.1199, 0.6465, 0.9667], ["H", "4e", 0.2976, 0.6612, 0.0635], ["Cl", "4e", 0.3154, 0.0884, 0.1332]], "relaxed_in": "r²SCAN+rVV10", "starting_structure": "a calculated one from the Materials Project"}, "values": {"magnetic_order": "antiferromagnetic", "kind_of_order_is_decided_in_this_method": true, "net_moment_μB_per_formula_unit": 0.0, "site_moments_μB": {"Cu": [0.65, -0.65], "O": [0.03, -0.03], "Cl": [0.07, -0.07]}, "list_of_orders": [{"order": "spins opposed in all of the Cu–Cu pairs at 3.02 Å, all at 3.28 Å and all at 5.39 Å", "energy_meV_per_magnetic_atom": -15.7}, {"order": "the ground state's order (spins opposed in all of the Cu–Cu pairs at 3.02 Å, half at 3.28 Å and none at 5.39 Å)", "energy_meV_per_magnetic_atom": -15.1}, {"order": "spins opposed in none of the Cu–Cu pairs at 3.02 Å, all at 3.28 Å and all at 5.39 Å", "energy_meV_per_magnetic_atom": -14.9}, {"order": "spins opposed in none of the Cu–Cu pairs at 3.02 Å, all at 3.28 Å and none at 5.39 Å", "energy_meV_per_magnetic_atom": -13.6}, {"order": "parallel spins", "energy_meV_per_magnetic_atom": 0}]}, "ground_state": {"method": "r²SCAN+rVV10", "program": "dft", "energy_above_hull_meV_per_atom": 0}, "notes_on_the_results": {"notes": ["By their coarse meshes of k-points, the list's energies can be several meV off.", "Learned potentials relaxed some other structures of this formula and put them higher, and DFT didn't calculate them, so one may still be lower.", "Spins are opposed in all of the Cu–Cu pairs at 3.05 Å and in half at 3.28 Å.", "This is the lowest state found from 14 collinear starts. The list's distances and energies, per Cu, are from rougher runs with fewer k-points, on the structure relaxed from parallel spins. With the two compared states relaxed and with the full k-points, this state lies 17.4 meV per Cu below parallel spins. The order that is lowest in the list ends 0.2 meV per Cu above this one. The list leaves out further states, from −13.3 up.", "In its magnetic order, a distortion shifts atoms by up to 0.01 Å, which is averaged out in the structure that is given."]}}